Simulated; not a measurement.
{"formula": "ZnPtIrO6", "space_group": "P-31c", "property": "effective masses", "method": {"name": "r²SCAN without spin–orbit coupling or phonons, as the bare bands' conductivity masses, averaged over each edge's carriers at 300 K", "program": "The DFT code and BoltzTraP2 26.3.1"}, "notes": ["A carrier's mass is the harmonic mean over directions.", "The distance to the next band is the least at one k-point, among the states within 0.1 eV of the edge.", "The masses are averaged over magnetic domains.", "Spin–orbit coupling on its heavy atoms can change the masses markedly.", "The moments are held in their order, which a real crystal may have lost at 300 K. Another order, even of nearly the same energy, can halve or double a heavy mass.", "The remaining notes are on the crystal's structure and ground state.", "The ground state's band edges weren't searched for again with spin–orbit coupling, so its gap with that may be too wide. The ground state's two gaps alone don't show whether spin–orbit coupling has inverted the bands.", "With spin–orbit coupling a gap in r²SCAN is usually too narrow, unless the bands are inverted, so it needn't be nearer the real one than the gap without.", "The magnetic orders were compared without spin–orbit coupling, which is strong on Ir, and can change which is lowest.", "r²SCAN can choose the wrong magnetic order, or give one to a crystal that really has none."], "caution": "Some of these results are doubtful; see the notes after them.", "structure": {"cell": {"a": 5.116, "c": 8.757}, "sites": [["Zn", "2b", 0, 0, 0], ["Pt", "2c", "1/3", "2/3", 0.25], ["Ir", "2d", "2/3", "1/3", 0.25], ["O", "12i", 0.0088, 0.3548, 0.6299]], "relaxed_in": "r²SCAN", "starting_structure": "a calculated one from the Alexandria database"}, "values": {"electron_mass_mₑ": 6.2, "electron_masses_by_direction_mₑ": {"in the ab plane": 5.6, "along c": 7.8}, "electron_density_of_states_mass_mₑ": 8.3, "effective_density_of_conduction_states_at_300_K_per_cm3": 6e+20, "distance_to_the_next_conduction_band_of_its_spin_eV": 0.0, "hole_mass_mₑ": 4.4, "hole_masses_by_direction_mₑ": {"in the ab plane": 4.7, "along c": 3.8}, "hole_density_of_states_mass_mₑ": 7.3, "effective_density_of_valence_states_at_300_K_per_cm3": 5e+20, "distance_to_the_next_valence_band_of_its_spin_eV": 0.0}, "ground_state": {"method": "r²SCAN", "program": "dft", "energy_above_hull_meV_per_atom": 95, "magnetic_order": "antiferromagnetic", "kind_of_order_is_decided_in_this_method": false}, "notes_on_the_results": {"notes": ["The gap of these bands, 0.34 eV, is well under HSE06's, 1.18, but HSE06 can overstate the gaps of such compounds, so either may be the nearer.", "The real crystal may be a metal, without these band edges.", "The magnetic cell is twice as large as the crystal's primitive cell. That folds the bands, so the next band can be the same one, brought from another wavevector.", "The remaining notes are on the crystal's structure and ground state.", "The magnetic order is undecided, since the states that were compared may fill their orbitals differently.", "In its magnetic order, a distortion strains the crystal by up to 0.3%, which is averaged out in the structure that is given.", "Without a U, the gap in r²SCAN of a compound with moments on an open d shell can be several times too narrow."], "on_the_method": {"known_error": "We have no test on magnets or on bands as narrow as its electrons' and holes', whose masses depend strongly on the functional, and whose real carriers often hop as small polarons."}}, "run_times": {"this_property": ["r²SCAN single point with band energies, 6 runs (36 atoms, 300 k-points, spin-polarised): from 68 s (bands at 1 k-point) to 4.2 min (bands at 320 k-points) on 16 vCPUs (AMD EPYC), summing to 15 min.", "BoltzTraP2, band interpolation and Boltzmann transport (36 atoms, 26 bands, 535 irreducible k-points): 8 s on 4 vCPUs (Intel Xeon).", "Together these used 4.0 vCPU-hours."]}}